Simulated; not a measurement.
{"formula": "C4H6N10", "space_group": "P2_1/c", "property": "orbital make-up of the electronic states", "method": {"name": "r²SCAN+rVV10, with Löwdin's projections of the states", "program": "our DFT code", "known_error": "In our tests on 61 crystals, our DFT code and VASP agreed within 0.05 eV on a centre and 1 point on a share nine times in ten, but another choice of orbitals often changes a share by 10 to 60% of itself, and typically moves a centre by 0.1 eV, or by 0.3 for an early metal's d and 0.7 for a metal's p."}, "notes": ["Our DFT code projects the states on free atoms' orbitals, made orthogonal by Löwdin's method, and our own script averages over energy, so counts and shares are approximate.", "A shell's centre is the mean energy of the middle 80% of its filled states, over all its element's atoms, and its marks are the means around their 10% and 90% points. Its count includes its share of the bonds, so a formally empty shell has one too.", "Energies are from the valence-band top, and states are counted down to −12 eV. A shell may have gaps between its marks, so its centre is a mean and needn't be a level. Weight in a distant band can pull a mark far out, and the centre too.", "The shares of the highest filled and the lowest empty state are means over any states that are degenerate with them. Those within 0.3 eV can differ, since a flatter band nearby can outweigh that state.", "The rest of the states lies in shells that aren't named, such as most elements' outer s, or in no orbital, as between the atoms."], "caution": "Some of these results are doubtful; see the notes after them.", "structure": {"cell": {"a": 3.461, "b": 12.066, "c": 8.725, "beta": 105.26}, "sites": [["C", "4e", 0.2222, 0.215, 0.3727], ["C", "4e", 0.2764, 0.1112, 0.8863], ["H", "4e", 0.0729, 0.0532, 0.3286], ["H", "4e", 0.217, 0.7244, 0.3603], ["H", "4e", 0.3599, 0.0839, 0.5165], ["N", "4e", 0.0186, 0.1283, 0.7455], ["N", "4e", 0.0131, 0.7397, 0.7616], ["N", "4e", 0.2678, 0.1055, 0.4006], ["N", "4e", 0.3751, 0.0039, 0.9322], ["N", "4e", 0.4121, 0.2051, 0.9688]], "relaxed_in": "r²SCAN+rVV10", "starting_structure": "a measured one from the Crystallography Open Database"}, "values": {"filled_shells": {"C 2p": {"electrons_per_atom": 1.9, "centre_eV": -6.66, "lower_mark_eV": -10.8, "upper_mark_eV": -2.1}, "H 1s": {"electrons_per_atom": 0.5, "centre_eV": -8.49, "lower_mark_eV": -11.3, "upper_mark_eV": -6.0}, "N 2p": {"electrons_per_atom": 3.6, "centre_eV": -5.36, "lower_mark_eV": -10.5, "upper_mark_eV": -1.2}}, "shares_within_0.3_eV_of_the_valence_band_top_percent": {"N 2p": 83, "C 2p": 15, "the rest": 2}, "shares_within_0.3_eV_of_the_conduction_band_bottom_percent": {"N 2p": 94, "C 2p": 3, "the rest": 2}, "shares_of_the_highest_filled_state_percent": {"N 2p": 83, "C 2p": 15, "the rest": 2}, "shares_of_the_lowest_empty_state_percent": {"N 2p": 95, "C 2p": 3, "the rest": 2}}, "ground_state": {"method": "r²SCAN+rVV10", "program": "our DFT code", "energy_above_hull_meV_per_atom": 182, "magnetic_order": "none"}, "notes_on_the_results": {"notes": ["What a shell has below the lowest energy that is counted, as in the 2s bands of N, O and F, is left out, so its count can be short. That limit may run through a band here, so the marks and centres of C 2p, H 1s and N 2p may depend on it.", "The remaining notes are on the crystal's structure and ground state.", "In our tests on crystals of molecules, so narrow a gap in r²SCAN+rVV10 was typically 25 to 40% narrower than HSE06's, which may itself be too narrow."]}, "run_times": {"this_property": ["Our DFT code, r²SCAN+rVV10 single point with density of states (40 atoms, 63 k-points, 560-point k-mesh for the density of states): 42 s on 16 vCPUs (AMD EPYC)."]}}